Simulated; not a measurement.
{"material": "amorphous SiO₂/largely crystalline HfO₂ with an oxide layer of 50% Bi and 50% Sn, at 3.6×10¹⁴ cations/cm²", "family": "thinner and thicker dipole layers between amorphous silica and largely crystalline hafnia", "design": {"dopant": "Bi", "codopant": "Sn", "share": 50, "cations": 4}, "added_cations_1e14_per_cm2": {"Bi": 1.81, "Sn": 1.81}, "method": "Learned potentials made this structure. NEP89 quenched the two films, and PET-MAD relaxed them, and then, with every mass set to 25 u, melted the middle of the stack at 5000 K, held it at 3200 K for 4.5 ps, cooled it to 1400 K in 9 ps and then to 100 K, and relaxed it. r²SCAN at 500 eV (PAW, Γ point, dipole correction) then relaxed it for up to 12 steps, towards 0.12 eV/Å. Atoms tagged 0 stayed where the potentials put them, and those tagged 2 moved as one body. The undoped stacks' and crystalline oxides' values were calculated beforehand in the DFT code, with the same PAW files. A threshold shift is the vacuum step of a blank, which is the same stack with a layer of HfO₂, less this stack's. The blank's layer has as many cations as this one. What HSE06 adds to the blank is taken from a blank with eight. No cell was tested for whether bonds still join the silica to the hafnia.", "check_against_measurements": "At this dose the method failed its check. With La, Al and Y, mean shifts from the blank were 0.165 V off, where predicting no shift gives 0.166, though the three came out in the measured order. From the stack with no layer, which wasn't the check's zero, they were 0.05 V off. The measured values were interpolated or scaled from other doses, and the other elements and quantities are unchecked at this one. No measured shift was compared for Bi. No measured shift was compared for Sn.", "limits": "There is no silicon channel, gate metal or fixed charge, and the layer was put at the interface by hand. The potentials have no explicit long-range electrostatics. PET-MAD's energies favour large dipoles more than r²SCAN's do, so it probably exaggerates differences between layers. The slab's free faces can set its gap. The melt's height is fixed by an assumed volume for each oxide, which the added thickness mostly repeats.", "note": "This is one small glass. Its step scatters from glass to glass by 0.6 to 1.2 V, depending on the layer, so only the mean of many is a prediction. A state's shares are as the DFT code divides it among the atoms, and another division would give other shares.", "zero_of_the_shifts": "The blank only adds HfO₂ to HfO₂, which should shift nothing, yet its vacuum step lies 0.21 ± 0.05 V from that of the stack with no layer, for an unknown cause. So the zero of these shifts is unsure by about that much, and those from the blank were mostly more negative than the measured ones. This layer's mean shift is negative from the blank and positive from the stack with no layer, so the calculation doesn't show which way it moves a threshold.", "threshold_shift_of_all_cells_V": {"mean": -0.192, "standard_error": 0.061, "cells": 123, "mean_from_the_stack_with_no_layer": 0.01}, "r2SCAN": {"vacuum_step_hafnia_less_silica_eV": -1.021, "slab_gap_eV": 0.301, "highest_filled_state_shares": {"O": 0.72, "Si": 0.02, "Hf": 0.02, "Bi": 0.17, "Sn": 0.07}, "lowest_empty_state_shares": {"O": 0.59, "Si": 0.02, "Hf": 0.01, "Bi": 0.04, "Sn": 0.34}, "threshold_shift_V": -0.592, "largest_force_left_eV_per_angstrom": 3.92, "dopants": {"Bi": {"effective_coordination_number": 3.71, "oxygen_bond_angstrom": 2.183, "share_of_its_oxygens_on_Si": 0.43, "share_of_its_oxygens_on_Hf": 0.57}, "Sn": {"effective_coordination_number": 3.93, "oxygen_bond_angstrom": 2.003, "share_of_its_oxygens_on_Si": 0.29, "share_of_its_oxygens_on_Hf": 0.71}}, "Si_O_Si_bridges": 44, "oxygens_on_one_Si": 8, "O_O_bonds": 0}, "structure_from_the_learned_potentials": {"cell_angstrom": [10.5, 10.5, 28.0], "elements": "O O O O O O Si O O O O Si O Si O O O O O O Si Si O O O Si O O Si Si O O Si O O O Si Si O O O Si O Si O Si O O O O O Si Si Si O O Si Si O Si O Si O Si O O O Si O O O Si O Hf Hf O O Hf O Hf Hf O O Hf O O Hf O O O O O Hf Hf Hf O O O O O O Hf O Hf O O O Hf O Hf O Hf Hf Hf O O Hf O O O O O O Hf O O O O O O O O Hf O O O Hf Hf O O Hf Hf O O Bi O O O O Sn O O O Sn Bi", "tags": "01110010100100101010101110010100001011001011010001100111001001001101110112221122112222222111111122212222122211122111112121111222112112212122211111111111111", "positions_angstrom": [[5.513, 0.102, 5.5], [9.646, 0.735, 9.829], [10.312, 6.723, 12.07], [6.233, 6.981, 10.18], [1.048, 9.253, 6.264], [4.401, 6.578, 8.389], [4.316, 3.297, 9.637], [0.268, 1.223, 5.459], [5.5, 0.749, 12.552], [9.171, 1.807, 7.445], [7.974, 6.078, 5.331], [6.455, 3.202, 14.25], [6.774, 4.021, 6.31], [9.333, 6.546, 8.073], [7.991, 0.31, 11.924], [2.059, 8.61, 8.578], [9.368, 8.888, 10.883], [5.366, 3.629, 8.391], [9.314, 6.575, 9.675], [2.837, 3.448, 8.951], [5.125, 7.682, 9.279], [8.251, 4.642, 6.11], [4.606, 4.409, 10.783], [7.904, 6.872, 12.021], [6.271, 3.665, 12.691], [6.03, 10.327, 8.514], [4.247, 4.987, 6.346], [6.321, 0.062, 10.054], [10.263, 1.562, 8.598], [2.547, 8.786, 10.106], [8.074, 7.434, 7.518], [4.642, 2.486, 6.092], [9.298, 1.867, 5.825], [9.106, 3.44, 5.388], [0.013, 0.394, 12.341], [2.879, 0.58, 5.999], [6.454, 10.36, 11.684], [1.366, 6.271, 11.748], [4.71, 0.629, 7.974], [7.489, 8.835, 5.404], [0.933, 6.842, 16.298], [4.408, 0.924, 6.384], [1.904, 7.613, 11.007], [2.842, 1.205, 11.234], [7.22, 0.104, 7.461], [4.934, 4.575, 12.383], [5.75, 8.758, 8.277], [9.016, 5.047, 7.499], [2.831, 7.26, 6.443], [1.728, 2.395, 11.096], [2.343, 10.333, 10.475], [1.318, 0.357, 6.38], [1.547, 7.996, 7.17], [1.533, 3.533, 9.962], [3.763, 4.084, 13.34], [1.406, 4.994, 10.712], [7.268, 7.373, 6.085], [4.265, 6.544, 6.767], [6.181, 8.787, 12.122], [5.257, 3.793, 6.778], [1.049, 0.831, 7.917], [6.342, 7.219, 11.781], [5.643, 7.14, 6.124], [7.098, 10.354, 5.849], [4.151, 1.861, 10.443], [4.125, 8.483, 10.243], [0.276, 7.023, 7.453], [9.426, 10.484, 11.264], [5.384, 6.176, 12.555], [0.232, 3.06, 9.116], [8.124, 0.929, 5.187], [9.166, 7.315, 11.108], [0.638, 9.397, 17.371], [0.484, 1.882, 22.382], [0.485, 7.137, 22.38], [5.737, 3.035, 22.804], [9.218, 5.479, 14.383], [5.931, 3.693, 17.314], [9.239, 8.286, 22.805], [9.236, 9.722, 21.276], [0.023, 5.507, 17.846], [9.206, 7.177, 17.918], [2.23, 8.284, 22.806], [7.484, 7.138, 22.385], [7.484, 0.632, 20.796], [3.984, 0.632, 20.794], [2.235, 4.471, 21.284], [5.735, 8.286, 22.813], [9.235, 5.844, 22.754], [3.802, 7.808, 17.119], [2.179, 1.645, 18.466], [9.879, 0.421, 15.641], [0.828, 0.553, 14.156], [4.022, 0.818, 18.598], [7.45, 0.833, 18.542], [6.217, 4.584, 15.11], [7.488, 3.359, 20.989], [3.985, 5.884, 20.798], [0.488, 5.875, 20.801], [5.616, 2.043, 18.594], [0.486, 3.349, 20.991], [3.984, 7.134, 22.385], [5.732, 0.594, 22.75], [2.234, 9.719, 21.275], [4.036, 3.71, 16.8], [0.485, 8.599, 20.982], [2.238, 5.842, 22.755], [5.736, 4.475, 21.279], [9.005, 7.885, 15.262], [0.612, 0.491, 18.696], [7.43, 9.968, 17.052], [5.734, 9.723, 21.281], [9.239, 4.473, 21.282], [7.542, 6.093, 18.788], [1.706, 6.156, 18.63], [7.482, 2.348, 17.02], [2.072, 7.918, 17.84], [5.732, 10.038, 19.129], [2.233, 3.031, 22.812], [9.223, 4.785, 19.204], [3.985, 3.357, 20.994], [5.422, 2.154, 14.916], [0.063, 3.885, 16.737], [5.579, 8.712, 17.194], [0.122, 2.556, 14.353], [9.234, 0.592, 22.749], [3.986, 8.606, 20.996], [0.484, 0.625, 20.797], [6.02, 4.68, 19.057], [0.967, 9.005, 14.269], [7.484, 5.885, 20.801], [9.562, 1.605, 18.08], [9.21, 9.004, 16.936], [9.235, 3.034, 22.809], [5.733, 5.844, 22.753], [4.42, 10.443, 16.888], [7.485, 1.888, 22.378], [0.323, 7.17, 14.456], [7.484, 8.606, 20.994], [2.234, 0.59, 22.747], [3.984, 1.884, 22.38], [9.366, 2.36, 16.141], [2.356, 9.597, 19.17], [2.496, 1.442, 15.178], [2.663, 3.614, 15.226], [6.289, 7.659, 15.622], [7.6, 5.168, 17.012], [2.798, 0.814, 12.798], [9.131, 9.889, 19.124], [7.574, 6.218, 15.295], [6.34, 7.556, 18.545], [8.032, 2.787, 14.424], [1.744, 6.098, 13.296], [9.436, 3.714, 13.078], [4.344, 0.397, 14.378]]}, "structure_after_r2SCAN": {"cell_angstrom": [10.5, 10.5, 28.0], "elements": "O O O O O O Si O O O O Si O Si O O O O O O Si Si O O O Si O O Si Si O O Si O O O Si Si O O O Si O Si O Si O O O O O Si Si Si O O Si Si O Si O Si O Si O O O Si O O O Si O Hf Hf O O Hf O Hf Hf O O Hf O O Hf O O O O O Hf Hf Hf O O O O O O Hf O Hf O O O Hf O Hf O Hf Hf Hf O O Hf O O O O O O Hf O O O O O O O O Hf O O O Hf Hf O O Hf Hf O O Bi O O O O Sn O O O Sn Bi", "tags": "01110010100100101010101110010100001011001011010001100111001001001101110112221122112222222111111122212222122211122111112121111222112112212122211111111111111", "positions_angstrom": [[5.513, 0.102, 5.5], [9.789, 0.731, 9.904], [10.378, 6.485, 11.981], [6.289, 7.033, 10.206], [1.048, 9.253, 6.264], [4.401, 6.578, 8.389], [4.337, 3.335, 9.622], [0.268, 1.223, 5.459], [5.687, 0.945, 12.407], [9.171, 1.807, 7.445], [7.974, 6.078, 5.331], [7.247, 3.449, 13.866], [6.774, 4.021, 6.31], [9.333, 6.546, 8.073], [8.151, 0.212, 11.934], [2.059, 8.61, 8.578], [9.666, 8.855, 10.985], [5.366, 3.629, 8.391], [9.307, 6.6, 9.67], [2.837, 3.448, 8.951], [5.154, 7.671, 9.279], [8.251, 4.642, 6.11], [4.664, 4.433, 10.769], [8.002, 6.969, 12.064], [6.692, 3.858, 12.392], [6.03, 10.327, 8.514], [4.247, 4.987, 6.346], [6.419, 0.07, 10.029], [10.263, 1.562, 8.598], [2.576, 8.822, 10.082], [8.074, 7.434, 7.518], [4.642, 2.486, 6.092], [9.298, 1.867, 5.825], [9.106, 3.44, 5.388], [0.173, 0.386, 12.489], [2.879, 0.58, 5.999], [6.593, 10.393, 11.634], [1.468, 6.264, 11.635], [4.71, 0.629, 7.974], [7.489, 8.835, 5.404], [2.109, 6.65, 16.312], [4.408, 0.924, 6.384], [1.893, 7.676, 11.005], [2.936, 1.233, 11.199], [7.22, 0.104, 7.461], [5.216, 4.588, 12.301], [5.75, 8.758, 8.277], [9.016, 5.047, 7.499], [2.831, 7.26, 6.443], [1.774, 2.419, 11.11], [2.394, 10.371, 10.458], [1.318, 0.357, 6.38], [1.547, 7.996, 7.17], [1.546, 3.508, 9.92], [4.277, 3.897, 13.376], [1.47, 4.982, 10.624], [7.268, 7.373, 6.085], [4.265, 6.544, 6.767], [6.22, 8.86, 12.111], [5.257, 3.793, 6.778], [1.049, 0.831, 7.917], [6.425, 7.284, 11.81], [5.643, 7.14, 6.124], [7.098, 10.354, 5.849], [4.204, 1.883, 10.392], [4.137, 8.464, 10.242], [0.276, 7.023, 7.453], [9.628, 10.465, 11.346], [5.46, 6.218, 12.541], [0.222, 3.062, 9.125], [8.124, 0.929, 5.187], [9.285, 7.299, 11.122], [1.46, 9.205, 17.292], [1.536, 1.695, 22.212], [1.537, 6.95, 22.21], [6.789, 2.848, 22.633], [10.126, 5.591, 14.447], [6.901, 3.58, 17.126], [10.29, 8.099, 22.635], [10.288, 9.534, 21.106], [1.418, 5.441, 18.323], [10.635, 6.894, 18.237], [3.282, 8.097, 22.636], [8.536, 6.951, 22.215], [8.536, 0.445, 20.625], [5.036, 0.445, 20.623], [3.287, 4.284, 21.113], [6.787, 8.099, 22.642], [10.287, 5.657, 22.584], [5.067, 7.788, 17.097], [3.206, 1.51, 18.232], [11.022, 0.807, 15.779], [1.406, 0.518, 14.03], [5.03, 0.706, 18.495], [8.425, 0.832, 18.44], [7.054, 4.78, 14.815], [8.54, 3.172, 20.819], [5.037, 5.696, 20.628], [1.54, 5.688, 20.63], [6.631, 1.942, 18.448], [1.538, 3.162, 20.821], [5.036, 6.947, 22.214], [6.784, 0.407, 22.58], [3.286, 9.532, 21.105], [5.018, 3.515, 16.662], [1.537, 8.412, 20.812], [3.289, 5.655, 22.585], [6.788, 4.288, 21.109], [9.919, 7.713, 15.511], [1.634, 0.369, 18.518], [8.502, 10.118, 16.895], [6.786, 9.536, 21.111], [10.29, 4.286, 21.112], [8.726, 5.815, 18.588], [3.131, 6.363, 18.702], [8.542, 2.352, 16.896], [3.232, 7.931, 17.616], [6.763, 9.867, 18.897], [3.285, 2.844, 22.641], [10.226, 4.515, 19.046], [5.037, 3.17, 20.824], [6.55, 2.268, 14.736], [1.358, 3.934, 16.964], [6.786, 8.782, 16.919], [1.089, 2.802, 14.32], [10.286, 0.405, 22.579], [5.038, 8.419, 20.826], [1.536, 0.438, 20.627], [7.048, 4.627, 18.834], [1.684, 9.02, 14.236], [8.536, 5.698, 20.631], [10.594, 1.662, 18.249], [9.948, 8.604, 17.353], [10.287, 2.847, 22.638], [6.785, 5.657, 22.583], [5.514, 10.476, 16.654], [8.537, 1.701, 22.208], [1.19, 7.184, 14.671], [8.536, 8.419, 20.824], [3.285, 0.402, 22.577], [5.036, 1.697, 22.209], [10.483, 2.548, 16.438], [3.418, 9.539, 18.961], [3.222, 1.682, 15.202], [3.376, 3.836, 15.385], [7.198, 7.828, 15.218], [8.56, 4.974, 16.76], [3.02, 0.871, 12.751], [10.105, 9.808, 19.073], [8.372, 6.298, 15.232], [8.316, 7.67, 17.785], [8.84, 3.054, 13.797], [2.015, 5.96, 13.127], [10.478, 4.03, 13.257], [5.041, 0.819, 14.423]]}, "run_times": ["melt and quench of 2 cells with the learned potential PET-MAD, 64 runs (155 atoms): 1,879 to 5,284 s each on 4 vCPUs (AMD EPYC, Intel Xeon).", "r²SCAN relaxation, 128 runs (155 atoms): 81 to 1,087 s each on 16 vCPUs (AMD EPYC, Intel Xeon).", "HSE06 single point, 4 runs (155 atoms): 502 to 830 s each on 16 vCPUs (AMD EPYC, Intel Xeon)."]}